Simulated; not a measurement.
{"molecule": "GeH2Cl", "what": "The cross section and rate for the ionisation of chlorogermyl radical by electrons, with its polarisability, in the gas", "formula": "H2ClGe", "about": "Each species is calculated as one molecule in vacuum, in its lowest form found. Molecules are chosen to fill series, and some have never been made.", "series": ["The ions of MH2Cl, in the gas", "The ions of GeClX2, in the gas", "The ions of GeH2X, in the gas", "The ions of GeHₙCl, in the gas", "The ions of GeH₃₋ₙClₙ, in the gas", "The ions of GeH2Clₙ, in the gas"], "method": {"structure": "The lowest form found of the neutral, a doublet, from starts that the learned potential OrbMol-v2 proposed. It was relaxed in ωB97X-D3(BJ), in PySCF.", "cross_section": "The binary-encounter-Bethe (BEB) model of Kim and Rudd (Phys. Rev. A 50, 3954), a formula with no fitted constant, on the binding and kinetic energies of Hartree–Fock orbitals from PySCF 2.15.1. Those are in def2-TZVP. The level with the largest share (95%) of the orbital that ωB97X-D3(BJ)'s ion lacks is moved to ωB97M-V's vertical ionisation energy, as is any that lies above that, and the others keep Hartree–Fock's energies, which are often too deep. The rates depend strongly on those levels, so they're rougher than the peak. It's the total over all the ions that a collision gives, but leaves out excitation followed by autoionisation. Orbitals of like energies are listed together. Atoms beyond Ne have that basis uncontracted, and SBKJC core potentials, after Huo and Kim (Chem. Phys. Lett. 319, 576). Ionisation from those cores is left out.", "on_G₀W₀'s_levels": "The same sum, on ωB97X-D3(BJ)'s orbitals in that basis, with their binding energies from PySCF's G₀W₀ (density-fitted, by analytic continuation), and with no level moved. Each estimates a band of the photoelectron spectrum, without spin–orbit coupling, though beyond about 20 eV a real band often breaks up into satellites. Levels that DFT puts deeper than 40 eV only keep DFT's energies, and are marked so. A level's make-up is Löwdin's, in the free atoms' orbitals. Each spin has levels of its own, which only roughly stand for the ion's multiplets.", "dipole_and_polarisability": "ωB97M-V without its VV10 term, in PySCF, with all electrons in x2c-TZVPPall and diffuse functions. The polarisability is the electronic part alone, from the dipole in small static fields."}, "checks_against_measurements": ["On 13 measured peak cross sections of main-group molecules (etchants, CO2 and halides of Si, Ga, Ge and Sn), BEB on Hartree–Fock's levels is off by a mean of 1.54 Å² (20.6%), and it misses the limits that were set beforehand (20% in values, 50% in their differences, and 85% of those with the right sign). Its mean signed error is -9.8%, and its largest is 3.71 Å². Its differences between related molecules are 38% off, and 10 of the 11 that are clearly not zero have the right sign. On those 13, BEB on G₀W₀'s levels is off by 22.7%, and misses the limits too. On 7 more (alcohols, oxides of nitrogen and C2H2), which are too few to judge, the two are off by 12.5% and 20.6%, or 16.1% and 19.5% with a rough value for SiMe4.", "The rates, and the cross sections away from the peak, aren't checked.", "On 240 measured photoelectron bands up to 20 eV, of 50 small closed-shell molecules with no metal (matched in order), G₀W₀ is off by a mean of 0.24 eV (1.6%) and at most 1.0 eV, which passes the limit of 3% that was set beforehand. On 58 measured first bands of closed shells, many with heavy atoms, G₀W₀ is off by a mean of 0.15 eV (1.3%) and at most 0.5 eV, which passes the limit of 3% that was set beforehand. Radicals' aren't checked.", "On 16 measured polarisabilities (of hydrides, halides, three metallocenes and OsO4), ωB97M-V is off by a mean of 0.31 Å³ (3.6%), which passes the limit of 6% that was set beforehand, as do its trends. It had no case like this one, so this counts as unchecked."], "vertical_ionisation_energy_eV": {"ωB97M-V": 8.93, "PBE0-D3(BJ)": 8.97, "r²SCAN-D4": 9.03, "B2GP-PLYP-D3(BJ)": 8.92, "CCSD(T)": 8.93}, "Hartree–Fock_orbitals_[binding_eV,kinetic_eV,electrons]": [[9.5, 15.2, 1, "moved to the ionisation energy"], [12.0, 21.5, 2], [12.5, 21.9, 1], [13.0, 21.1, 1], [13.6, 20.2, 1], [13.9, 15.4, 1], [14.1, 19.9, 1], [14.3, 14.7, 1], [19.0, 11.4, 1], [20.3, 10.8, 1], [29.4, 13.8, 2]], "BEB_cross_section_Å²": {"10 eV": 0.14, "12 eV": 0.4, "15 eV": 1.38, "20 eV": 3.31, "30 eV": 5.74, "50 eV": 7.37, "70 eV": 7.47, "100 eV": 6.98, "200 eV": 5.21, "500 eV": 2.91, "1000 eV": 1.72}, "its_peak": {"eV": 62, "Å²": 7.51}, "BEB_rate_coefficient_for_Maxwellian_electrons_m³_per_s": {"kT = 2 eV": {"value": 2.6e-16, "with_the_methods'_highest_and_lowest_ionisation_energies": [2.4e-16, 2.6e-16]}, "kT = 3 eV": {"value": 1.9e-15, "with_the_methods'_highest_and_lowest_ionisation_energies": [1.9e-15, 1.9e-15]}, "kT = 5 eV": {"value": 1.2e-14, "with_the_methods'_highest_and_lowest_ionisation_energies": [1.2e-14, 1.2e-14]}, "kT = 10 eV": {"value": 5.8e-14, "with_the_methods'_highest_and_lowest_ionisation_energies": [5.8e-14, 5.8e-14]}}, "on_G₀W₀'s_levels": {"G₀W₀_levels_[binding_eV,kinetic_eV,electrons,make-up]": [[9.1, 15.4, 1, "58% Ge 4p"], [11.6, 22.0, 2, "76% Cl 3p, 20% H 1s"], [12.0, 21.7, 1, "92% Cl 3p"], [12.4, 21.1, 1, "86% Cl 3p"], [13.1, 20.3, 1, "63% Cl 3p"], [13.3, 15.0, 1, "37% H 1s, 36% Ge 4p"], [13.5, 20.1, 1, "63% Cl 3p"], [13.7, 14.7, 1, "42% H 1s, 37% Ge 4p"], [17.9, 11.3, 1, "47% Ge 4s, 29% H 1s"], [18.6, 11.0, 1, "52% Ge 4s, 28% H 1s"], [25.1, 13.8, 2, "84% Cl 3s"]], "BEB_cross_section_Å²": {"10 eV": 0.108, "12 eV": 0.398, "15 eV": 1.6, "20 eV": 3.69, "30 eV": 6.31, "50 eV": 7.97, "70 eV": 8.03, "100 eV": 7.47, "200 eV": 5.54, "500 eV": 3.07, "1000 eV": 1.82}, "its_peak": {"eV": 60, "Å²": 8.09}, "BEB_rate_coefficient_for_Maxwellian_electrons_m³_per_s": {"kT = 2 eV": 2.7e-16, "kT = 3 eV": 2.1e-15, "kT = 5 eV": 1.3e-14, "kT = 10 eV": 6.4e-14}, "agreement": "Its first level, at 9.12 eV, is 2% above ωB97M-V's vertical ionisation energy. Its peak is 8% above that on Hartree–Fock's levels, and its rate at kT = 3 eV is 9% above theirs."}, "in_ωB97M-V": {"dipole_moment_D": 1.87, "mean_polarisability_Å³": 7.27}, "atoms_in_ωB97X-D3(BJ)_Å": "Ge 0.000 0.000 0.000; H -0.948 0.728 0.973; H -0.004 0.629 -1.407; Cl 1.993 0.234 0.777", "run_times": ["ωB97X-D3(BJ) relaxations of a neutral species, with its vibrations, and its single points in four functionals and with spin–orbit coupling, and its ions at that structure, its Hartree–Fock orbitals and its dipole in small fields, in PySCF (4 atoms): 105 s on 4 vCPUs (AMD EPYC).", "ωB97X-D3(BJ) single points of a neutral and its cation, with the neutral's Hartree–Fock orbitals and G0W0 levels, in PySCF (4 atoms): 43 s on 4 vCPUs (Intel Xeon)."]}